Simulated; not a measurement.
{"material": "amorphous Ta₅₁Ti₂₈Al₁₆Nb₅ oxide", "family": "optical oxide films and glasses", "design": {"base": "Ta", "second": "Al", "second_percent": 16, "third": "Ti", "third_percent": 28, "fourth": "Nb", "fourth_percent": 5}, "nominal_atomic_percent": {"Al": 5.0, "Nb": 1.56, "O": 68.75, "Ta": 15.94, "Ti": 8.75}, "method": "One cell of this glass, which learned potentials quenched from the melt and DFT then relaxed. One cell's values scatter about the glass's. Springs kept the hot anions from pairing. So fast a quench leaves more disorder than a real glass has, and the composition may really crystallise or unmix. VASP then calculated the cells in r²SCAN+rVV10 at one k-point, without spin. A cell counts as relaxed if no force is over 0.15 eV/Å. A learned potential proposes how the ions follow a strain or a field, and directions in which it slides are pinned. That can leave one cell's modulus a fifth too high. The moduli are Voigt's averages, an upper bound. Neighbours are counted within 1.32 times the cation's usual distance to its three nearest anions, and their means are over the cations. The mean bond length averages each kind of bond's median. The formation energy is from the elements' crystals and molecules, whose runs had their own cutoff and k-meshes, with no correction. The electrons' responses are plain r²SCAN's. The spectrum is of independent electrons on a finer mesh, with the empty bands raised by HSE06's shift. Tauc's line is fitted where α is 30,000 to 200,000 per cm, and no gap is given where it ends well below the cells' lowest transitions. The index is at 633 nm, from ε∞ in a finite field, with that spectrum's dispersion.", "check_against_measurements": {"summary": "Against measurements on dense films and bulk glasses of oxides and oxynitrides, this method's mean error, and its root-mean-square error in a change, were: density 1% low and 5% (45 cases); Young's modulus 18% low and 21% (29 cases); index 1% high and 3% (34 cases); dielectric constant κ 3% low and 37% (76 cases); Tauc gap 13% low and 23% (31 cases, and 1 with no value). Over amorphous materials of all sorts, they were 1% high and 2% for 50 bond lengths, and 1% high and 13% for 53 coordination numbers. No formation energy or thermal conductivity was compared.", "properties": {"density": {"bar": "met", "least_change_taken_as_resolved": "12%"}, "Young's modulus": {"bar": "missed, with an error in a change of 21% (23% among films), against a bar of 11% and 64% for predicting no change", "least_change_taken_as_resolved": "26%"}, "refractive index": {"bar": "missed, with an error in a change of 4.1% among films, against a bar of 3.5% and 19% for predicting no change", "least_change_taken_as_resolved": "7%"}, "dielectric constant κ": {"bar": "missed, with an error in a change of 37% (45% among films), against a bar of 15% and 90% for predicting no change", "least_change_taken_as_resolved": "57%"}, "Tauc gap": {"bar": "missed, with an error in a change of 23%, against a bar of 9% and 39% for predicting no change", "least_change_taken_as_resolved": "26%"}, "mean bond length": {"bar": "missed, with an error in a change of 2.7% among films, against a bar of 2% and 22% for predicting no change", "least_change_taken_as_resolved": "4%"}, "mean coordination number": {"bar": "missed, with an error in a change of 13% (15% among films), against a bar of 10% and 69% for predicting no change", "least_change_taken_as_resolved": "17%"}}}, "atoms_in_the_cell": {"Al": 4, "Nb": 2, "O": 69, "Ta": 16, "Ti": 9}, "density_g_per_cm3": 5.844, "youngs_modulus_gpa": 93.358, "mean_coordination": 5.29, "mean_bond_length_angstrom": 1.922, "formation_energy_ev_per_atom": -3.089, "bulk_modulus_gpa": 67.348, "shear_modulus_gpa": 36.785, "failures": [], "structure_from_the_learned_potential": {"cubic_cell_side_angstrom": 11.029, "positions_angstrom": {"Al": [[7.054, 9.567, 6.677], [4.98, 4.494, 6.998], [4.114, 2.351, 9.421], [6.825, 4.103, 10.945]], "Nb": [[9.617, 4.671, 9.156], [2.684, 6.59, 7.02]], "O": [[6.351, 5.699, 4.03], [10.964, 6.415, 4.503], [0.444, 1.026, 9.977], [3.827, 5.412, 5.857], [1.045, 10.064, 8.147], [6.139, 8.497, 5.631], [6.271, 0.092, 7.046], [8.302, 0.352, 2.05], [1.023, 5.882, 7.108], [9.01, 7.914, 1.547], [10.425, 7.985, 6.488], [2.647, 9.349, 3.087], [9.857, 9.406, 8.841], [2.72, 2.688, 10.455], [0.192, 2.272, 6.516], [10.158, 4.301, 7.313], [7.408, 10.833, 9.607], [6.402, 5.557, 7.261], [7.392, 8.562, 8.133], [10.268, 1.05, 3.695], [2.396, 10.249, 10.282], [9.887, 5.684, 2.377], [3.79, 5.339, 8.244], [3.395, 0.999, 8.359], [6.137, 8.54, 2.634], [5.239, 1.361, 10.287], [5.611, 1.34, 2.449], [6.618, 9.04, 0.097], [8.627, 9.869, 5.998], [2.394, 5.541, 3.557], [3.63, 10.412, 6.578], [1.027, 4.066, 1.404], [10.116, 5.649, 10.706], [8.945, 2.857, 9.035], [4.76, 9.802, 9.121], [8.168, 7.337, 10.236], [7.658, 4.91, 9.578], [2.402, 7.66, 5.456], [4.606, 10.168, 0.904], [8.055, 2.753, 6.126], [4.803, 2.832, 7.734], [0.402, 10.791, 5.62], [2.912, 8.044, 8.158], [4.951, 6.523, 0.75], [7.404, 2.63, 0.577], [0.959, 7.164, 2.281], [9.638, 10.184, 0.154], [0.335, 3.502, 4.1], [9.129, 6.331, 8.028], [10.451, 9.474, 3.153], [8.717, 5.326, 5.423], [7.332, 5.304, 1.098], [3.075, 8.193, 0.881], [5.114, 4.053, 10.347], [2.379, 1.631, 4.42], [0.816, 10.332, 1.096], [4.352, 7.066, 3.701], [7.699, 3.16, 3.435], [2.442, 5.86, 10.608], [0.622, 8.22, 10.473], [9.589, 0.547, 7.582], [8.357, 7.682, 4.152], [4.134, 3.672, 3.047], [5.578, 3.865, 5.365], [2.937, 0.975, 1.946], [5.489, 6.948, 9.353], [4.796, 1.351, 4.97], [10.845, 1.686, 1.275], [0.251, 3.738, 9.682]], "Ta": [[0.618, 4.949, 3.002], [4.272, 5.739, 10.191], [8.331, 9.293, 10.066], [9.434, 2.349, 7.294], [4.698, 0.961, 6.781], [0.949, 2.658, 10.973], [0.349, 10.178, 10.041], [10.156, 0.093, 2.042], [3.012, 10.018, 8.373], [10.198, 6.088, 6.297], [10.287, 9.879, 6.815], [2.716, 10.179, 1.394], [4.007, 1.852, 3.281], [9.928, 7.677, 3.169], [0.594, 1.575, 4.865], [7.185, 6.678, 8.55]], "Ti": [[7.318, 1.894, 2.162], [8.791, 6.238, 0.801], [1.585, 7.212, 0.484], [2.588, 7.525, 3.674], [4.512, 5.172, 4.133], [5.27, 8.339, 1.119], [7.381, 4.102, 4.92], [6.472, 7.594, 4.151], [5.692, 10.705, 10.357]]}}, "structure_relaxed_by_dft": {"cubic_cell_side_angstrom": 11.031, "positions_angstrom": {"Al": [[7.064, 9.561, 6.697], [4.957, 4.483, 6.995], [4.091, 2.333, 9.394], [6.813, 4.108, 10.948]], "Nb": [[9.621, 4.691, 9.152], [2.667, 6.582, 7.046]], "O": [[6.337, 5.699, 4.06], [10.953, 6.41, 4.492], [0.451, 1.038, 9.941], [3.808, 5.428, 5.871], [1.068, 10.038, 8.15], [6.147, 8.473, 5.666], [6.294, 0.086, 7.082], [8.294, 0.371, 2.066], [0.993, 5.881, 7.147], [9.002, 7.901, 1.519], [10.425, 7.986, 6.485], [2.641, 9.316, 3.064], [9.865, 9.422, 8.843], [2.716, 2.692, 10.442], [0.185, 2.287, 6.53], [10.129, 4.3, 7.29], [7.425, 10.847, 9.656], [6.395, 5.531, 7.262], [7.386, 8.572, 8.166], [10.408, 1.053, 3.654], [2.402, 10.237, 10.293], [9.881, 5.68, 2.36], [3.785, 5.315, 8.249], [3.387, 0.975, 8.341], [6.129, 8.525, 2.631], [5.22, 1.367, 10.281], [5.628, 1.373, 2.377], [6.634, 9.019, 0.108], [8.637, 9.856, 6.014], [2.399, 5.551, 3.548], [3.689, 10.372, 6.588], [1.023, 4.077, 1.38], [10.123, 5.628, 10.716], [8.954, 2.877, 9.053], [4.775, 9.813, 9.172], [8.168, 7.318, 10.227], [7.655, 4.923, 9.587], [2.382, 7.645, 5.488], [4.61, 10.158, 0.923], [8.024, 2.76, 6.144], [4.791, 2.823, 7.726], [0.439, 10.812, 5.651], [2.958, 8.023, 8.189], [4.898, 6.507, 0.776], [7.428, 2.639, 0.557], [0.95, 7.151, 2.28], [9.65, 10.177, 0.156], [0.374, 3.507, 4.103], [9.12, 6.334, 8.03], [10.423, 9.475, 3.1], [8.697, 5.334, 5.424], [7.297, 5.307, 1.113], [3.041, 8.196, 0.839], [5.113, 4.05, 10.35], [2.483, 1.726, 4.556], [0.821, 10.405, 1.093], [4.345, 7.071, 3.73], [7.701, 3.196, 3.44], [2.408, 5.865, 10.57], [0.603, 8.238, 10.492], [9.598, 0.556, 7.578], [8.341, 7.682, 4.135], [4.153, 3.681, 3.024], [5.528, 3.846, 5.357], [2.937, 0.954, 2.024], [5.487, 6.94, 9.38], [4.908, 1.254, 4.924], [10.755, 1.741, 1.185], [0.279, 3.77, 9.61]], "Ta": [[0.615, 4.954, 2.988], [4.249, 5.728, 10.195], [8.335, 9.281, 10.075], [9.417, 2.363, 7.296], [4.725, 0.952, 6.757], [0.931, 2.689, 10.931], [0.356, 10.192, 10.042], [10.156, 0.131, 2.013], [3.037, 10.003, 8.374], [10.202, 6.092, 6.292], [10.303, 9.892, 6.832], [2.715, 10.179, 1.378], [4.055, 1.855, 3.299], [9.924, 7.676, 3.151], [0.666, 1.596, 4.897], [7.171, 6.67, 8.546]], "Ti": [[7.34, 1.931, 2.156], [8.767, 6.226, 0.788], [1.561, 7.198, 0.476], [2.581, 7.52, 3.697], [4.489, 5.166, 4.141], [5.275, 8.315, 1.11], [7.36, 4.123, 4.931], [6.47, 7.59, 4.162], [5.709, 10.73, 10.402]]}}, "run_times": ["melt and quench on the learned potential PET-MAD-S 1.6 (with VASP's single points, to correct its pressure), 6 runs (96 to 100 atoms): 4,175 to 8,660 s each on 4 vCPUs (AMD EPYC, Intel Xeon).", "r²SCAN+rVV10 relaxation in VASP, 6 runs (96 to 100 atoms): 263 to 3,055 s each on 16 vCPUs (AMD EPYC, Intel Xeon).", "r²SCAN response to a field in VASP, 4 runs (96 to 99 atoms): 1,265 to 3,297 s each on 16 vCPUs (AMD EPYC).", "r²SCAN+rVV10 force constants in VASP, 4 runs (96 to 99 atoms): 467 to 2,659 s each on 16 vCPUs (AMD EPYC, Intel Xeon).", "r²SCAN+rVV10 elastic constants in VASP, 6 runs (96 to 100 atoms): 1,134 to 1,541 s each on 16 vCPUs (AMD EPYC, Intel Xeon).", "HSE06 levels in VASP, 4 runs (96 to 99 atoms): 194 to 365 s each on 16 vCPUs (AMD EPYC).", "r²SCAN optical spectrum in VASP, 4 runs (96 to 99 atoms): 486 to 963 s each on 16 vCPUs (AMD EPYC, Intel Xeon).", "r²SCAN response to a field in VASP (again, by damped steps, as the Born charges had missed their sum rule) (99 atoms): 2,864 s on 16 vCPUs (AMD EPYC)."]}